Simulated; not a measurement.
{"formula": "KAsP2O8", "space_group": "P-3", "property": "spin–orbit splittings at the band edges", "method": {"name": "r²SCAN with spin–orbit coupling", "program": "dft", "known_error": "In our tests on 11 semiconductors with no atom heavier than tellurium, r²SCAN's split-off energies were typically 5% under the measured ones (in Carrier and Wei, arXiv:cond-mat/0403409), while its gaps are usually too narrow, and its spin splittings have had only one test against measurement (Sakano et al., arXiv:1205.3005)."}, "notes": ["The bands, and so the gap, were made self-consistent with spin–orbit coupling, with no atom moved.", "The crystal has an inversion, which with time reversal keeps every level twofold, so no band's spins are split.", "The remaining notes are on the crystal's structure and ground state.", "The gap in r²SCAN is typically 20 to 30% too narrow, by our tests."], "values": {"r²SCAN_gap_without_the_coupling_eV": 4.23, "r²SCAN_gap_with_the_coupling_eV": 4.23, "valence_top_at": "A", "conduction_bottom_at": "Γ", "valence_spin_splitting_meV": 0, "valence_spin_splitting_coefficient_α_eV_Å": 0, "conduction_spin_splitting_meV": 0, "conduction_spin_splitting_coefficient_α_eV_Å": 0}, "structure": {"cell": {"a": 4.624, "c": 8.46}, "sites": [["K", "1a", 0, 0, 0], ["As", "1b", 0, 0, 0.5], ["P", "2d", "1/3", "2/3", 0.3054], ["O", "2d", "1/3", "2/3", 0.1308], ["O", "6g", 0.0402, 0.3335, 0.3725]], "relaxed_in": "r²SCAN", "starting_structure": "a calculated one from the Open Quantum Materials Database"}, "ground_state": {"method": "r²SCAN", "program": "dft", "energy_above_hull_meV_per_atom": 0, "magnetic_order": "none"}, "notes_on_the_results": {"notes": ["Without the coupling, neither edge is a threefold level that lies clear of the other bands, so no split-off energy is given."]}, "run_times": {"this_property": ["r²SCAN+SOC single point with band energies (12 atoms, 75 k-points, with a search for the band edges over many further k-points): 9 s on 16 vCPUs (Intel Xeon)."]}}